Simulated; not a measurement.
{"capacitor": "A film of wurtzite Al₀.₇₅Sc₀.₂₅N (0001), 8 cation planes thick, at the polar bulk's lattice, between C-ended TaC(111) electrodes", "model": "It's a periodic stack at 0 K, which starts as one domain with abrupt, coherent interfaces, though the search may move their outermost anions. One slab of the electrode joins the film's top to the next image's bottom, which shorts the capacitor. The cell's area is 35.9 Å², each plane has 4 of the film's cations, and the electrodes are strained onto it. The alloy is one ordered arrangement, with the same composition in every layer, and its rarer cations in zigzag chains of neighbours across the film, so its gap can differ from a random alloy's. Unless a change is named, the film starts stoichiometric, in whole bilayers. Polarisation is counted from the flat, layered form's, so it points to the metal-polar face.", "method": "Plane-wave PAW DFT in VASP 6.6.1 at 520 eV, with 4 irreducible k-points, Gaussian smearing of 0.15 eV and no spin. For each face the learned potential PET-MAD proposed structures, from a basin-hopping search of the registry and the outermost atoms' places, at one orientation of the electrode. Where it found several low ones, they were ranked by three DFT steps each, in a film of 6 cation planes whose middle was held as in the bulk. The whole stack's atoms and its third cell vector were then relaxed in r²SCAN+rVV10, with PET-MAD proposing the steps. Every other method is a single point on that structure. A barrier is the distance from the Fermi level to the film's band edge, extrapolated to its outermost cations along the straight line of the electrostatic potential at its middle's atoms, whose slope is the field. In a polar (001) fluorite that line is fitted with a tail from each face, which falls to 31% a plane, so its field is the one that the middle would have without the faces' distortions. r²SCAN+rVV10's edges are those of a crystal that repeats the film's middle, on a Γ-centred mesh and without spin–orbit coupling. Each other method's edges are those, moved by its difference from r²SCAN+rVV10 in the bulk. r²SCAN+rVV10, PBEsol, LDA and RPBE, whose gaps are too small, are each self-consistent in the whole stack, as is TASK, whose gap is wider. The values with HSE06's edges keep r²SCAN+rVV10's potential and Fermi level in the stack. The polarisation is the Berry phase of the crystal that repeats the middle, and the displacement field adds the electrons' response to the film's field, by PBEsol's optical permittivity. A layer's offset is null where it lacks a fifth or more of the bulk's anions. A contact is a pair within 1.2 times the sum of its covalent radii, and isn't a bond where anions lie between two metals.", "known_errors": "These ideal interfaces miss our marks against measured ones, which are rough, oxidised and full of defects. Our 52 barriers with HSE06's edges are a mean of 0.6 eV (28%) off, counting three that we couldn't calculate as wholly wrong, and their changes between electrodes 0.47 eV (94%), with 71% of signs right. In GaN the Fermi level always came out too near the valence band, by up to 1.2 eV. In our own tests, HSE06 in the whole stack differed from its edges alone by a mean of 0.15 eV, and by up to 0.7 (25%). An electrode twice as thick moved two stacks' barriers by up to 0.07 eV (3%), and Quantum ESPRESSO matched VASP's PBEsol barriers to a mean of 0.01 eV (under 1%). The barriers' changes on switching also miss our mark. Eight are a mean of 0.7 eV (130%) from measured ones, which is worse than guessing no change. SrRuO₃'s screening length on BaTiO₃ is 2.1 and 3.4 times two measured ones. An electrode twice as thick moved two stacks' changes by 0.05 eV (14 and 10%). Faces of nearly the same energy can have very different barriers, and the search can miss a lower one. Between HfO₂, Hf₀.₅Zr₀.₅O₂ and ZrO₂ on one electrode, beyond the usual shift between those films, 30% of the barriers differed by over 0.25 eV (14% of their mean), and the worst by 2.5 eV, which can reverse the change on switching. So such a difference may come from the face that was found, and not from the film or electrode.", "numerical_checks": "The relaxation took 5 DFT points, and left a largest force of 0.015 eV/Å. A single point with spin ended with no moment over 0.05 µB. A finer k-mesh moves PBEsol's barriers by up to 0.021 eV (0.6% of its gap), and the voltage across the film from 0.698 to 0.690 V (by 1%).", "the_film's_bulk": {"lattice": "stress-free", "atoms_in_its_cell": 16, "that_cell's_r²SCAN+rVV10_edges_A": [6.427, 6.459, 4.997], "angles_deg": [90.0, 90.0, 120.2], "gaps_eV": {"r²SCAN+rVV10": 4.12, "PBEsol": 3.58, "LDA": 3.53, "RPBE": 3.74, "TASK": 4.78, "HSE06": 5.05}, "the_polar_phase's_r²SCAN+rVV10_polarisation_across_the_film_uC_per_cm2": 117.3, "its_PBEsol_optical_permittivity": 5.38}, "the_electrodes": {"crystal": "rock-salt TaC", "face": "C-ended TaC(111)", "r²SCAN+rVV10_bulk_a_b_c_A": [4.454, 4.454, 4.454], "principal_strains_to_fit_the_film_percent": [2.5, 1.9], "atomic_planes": 7, "atoms_in_its_first_plane": {"C": 4}}, "on_switching": {"about": "The downward state is the upward one inverted. Each polarity has its own lowest interfaces, so these include any change in their bonding or registry, which a real electrode may not follow. The effective screening length is ε₀ times the barrier's change over the displacement field's, and is negative where that bonding outweighs the imperfect screening.", "either_electrode": {"electron_barrier_with_the_polarisation_pointing_away_less_towards_it_eV": {"r²SCAN+rVV10": -0.76, "PBEsol": -0.7, "LDA": -0.67, "RPBE": -0.7, "TASK": -0.84, "the_methods_agree_in_sign": "yes", "PBEsol_on_a_finer_k-mesh": -0.69}, "r²SCAN+rVV10_effective_screening_length_A": -0.027}}, "polarised_upwards": {"outcome": "It stays polar, with 103% of the bulk's polarisation across its middle.", "between_the_outermost_cation_planes_A": 17.68, "barriers_at_the_bottom_and_top_eV": {"HSE06's edges on r²SCAN+rVV10's line-up": {"for_electrons": [2.45, 3.21], "for_holes": [2.7, 1.94]}, "r²SCAN+rVV10": {"for_electrons": [2.12, 2.87], "for_holes": [2.11, 1.35]}, "PBEsol": {"for_electrons": [1.77, 2.47], "for_holes": [1.92, 1.22]}, "LDA": {"for_electrons": [1.73, 2.41], "for_holes": [1.9, 1.23]}, "RPBE": {"for_electrons": [1.9, 2.6], "for_holes": [1.94, 1.23]}, "TASK": {"for_electrons": [2.53, 3.37], "for_holes": [2.36, 1.51]}, "PBEsol_on_a_finer_k-mesh": {"for_electrons": [1.76, 2.45], "for_holes": [1.93, 1.24]}}, "upward_field_in_the_film_MV_per_cm": {"r²SCAN+rVV10": 4.3, "PBEsol": 3.9, "LDA": 3.8, "RPBE": 4.0, "TASK": 4.8}, "r²SCAN+rVV10_in_the_middle": {"upward_polarisation_of_its_structure_at_no_field_uC_per_cm2": 120.2, "upward_displacement_field_uC_per_cm2": 122.2, "strain_across_the_film_percent": 0.3}, "r²SCAN+rVV10_cation_planes_from_the_bottom": {"height_A": [0.0, 2.65, 5.16, 7.67, 10.17, 12.68, 15.18, 17.68], "cations'_offset_above_their_layer's_anions_A": [0.44, 0.59, 0.57, 0.56, 0.56, 0.56, 0.56, 0.57], "that_offset_in_the_bulk_A": [0.55, 0.55, 0.55, 0.55, 0.55, 0.55, 0.55, 0.55], "states_at_the_Fermi_level_per_eV_and_cation": [0.03, 0.0013, 7.5e-05, 1.3e-05, 1.9e-05, 0.00013, 0.0009, 0.0055], "cations'_mean_Bader_charge_e": [2.23, 2.25, 2.26, 2.26, 2.26, 2.26, 2.26, 2.24]}, "r²SCAN+rVV10_interfaces": {"bottom": {"outermost_cations_to_the_electrode's_first_plane_A": 1.89, "that_plane's_buckling_A": 0.03, "outermost_non-metals'_heights_beyond_those_cations_A": {"N": [0.39, 0.45, 0.45, 0.49]}, "contacts_from_the_film_to_the_electrode": [{"pair": "N–C", "per_nm2": 11.1, "shortest_and_mean_A": [1.43, 1.46]}, {"pair": "Sc–C", "per_nm2": 8.4, "shortest_and_mean_A": [2.31, 2.31]}, {"pair": "Sc–Ta", "per_nm2": 8.4, "shortest_and_mean_A": [3.21, 3.22]}], "Bader_charge_of_the_electrode's_nearer_half_e_per_nm2": 1.65, "outermost_non-metals'_mean_Bader_charges_e": {"N": -1.83}, "search": "PET-MAD relaxed 192 structures, and DFT tried 2. In J/m² over the chosen one they had 0.00, 0.14 in r²SCAN+rVV10, roughly, and 0.00, 0.19 on PET-MAD."}, "top": {"outermost_cations_to_the_electrode's_first_plane_A": 2.08, "that_plane's_buckling_A": 0.09, "outermost_non-metals'_heights_beyond_those_cations_A": {"N": [-0.6, -0.6, -0.57, -0.52]}, "contacts_from_the_film_to_the_electrode": [{"pair": "Al–C", "per_nm2": 8.4, "shortest_and_mean_A": [2.04, 2.04]}, {"pair": "Sc–C", "per_nm2": 2.8, "shortest_and_mean_A": [2.19, 2.19]}, {"pair": "Sc–Ta", "per_nm2": 8.4, "shortest_and_mean_A": [3.6, 3.61]}], "Bader_charge_of_the_electrode's_nearer_half_e_per_nm2": -6.07, "outermost_non-metals'_mean_Bader_charges_e": {"N": -2.24}, "search": "Of 192 structures relaxed on PET-MAD, no other was distinct and low enough to try in DFT."}}, "r²SCAN+rVV10_structure": {"formula": "Sc8N32Al24C16Ta12", "cell_A": [[6.427, 0.0, 0.0], [-3.246, 5.584, 0.0], [3.157, 1.829, 29.095]], "only_these_atoms_are_printed": "those from 0.7 Å inside the outermost cations' planes to 3.7 Å outside", "atoms_x_y_z_A": "Ta 0.00 3.74 -3.22; Ta 4.84 0.96 -3.18; Ta 3.22 3.73 -3.18; Ta 1.65 0.96 -3.17; C 1.60 4.67 -1.91; C 0.02 1.91 -1.88; C -1.58 4.65 -1.88; C 3.23 1.87 -1.88; Sc 0.04 0.02 -0.56; N 1.44 4.57 -0.49; N 0.02 2.08 -0.45; N -1.43 4.57 -0.45; N 3.23 1.88 -0.39; Al 0.02 5.58 0.18; Al 1.62 2.84 0.18; Al -1.59 2.81 0.20; N 0.09 5.52 17.08; N 1.60 2.93 17.08; N -1.62 2.79 17.11; N 3.09 5.53 17.17; Sc 1.63 0.94 17.64; Al 0.00 3.73 17.69; Al 4.82 0.92 17.71; Al 3.19 3.73 17.71; C 3.18 3.71 19.74; C 4.80 0.92 19.74; C -0.03 3.72 19.74; C 1.59 0.92 19.83; Ta 1.58 4.65 20.72; Ta -1.63 4.65 20.73; Ta -0.01 1.86 20.73; Ta 3.21 1.86 20.74"}}, "run_times": ["r²SCAN+rVV10 relaxation of the film's bulk crystal in VASP (16 atoms): 2,029 s on 32 vCPUs (AMD EPYC).", "r²SCAN+rVV10, PBEsol, LDA, RPBE, TASK band edges of the film's bulk crystal in VASP (16 atoms): 119 s on 32 vCPUs (AMD EPYC).", "HSE06 band edges of the film's bulk crystal in VASP (16 atoms): 1,373 s on 32 vCPUs (AMD EPYC).", "r²SCAN+rVV10 Berry phases and PBEsol optical permittivity of the film's bulk crystal in VASP (16 atoms): 1,141 s on 32 vCPUs (AMD EPYC).", "r²SCAN+rVV10 relaxation of an electrode's bulk crystal in VASP (8 atoms): 668 s on 16 vCPUs (AMD EPYC).", "search for an interface's structure with the learned potential PET-MAD, 2 runs (60 atoms): 209 to 274 s each on 32 vCPUs (AMD EPYC, Intel Xeon).", "first relaxation of a capacitor with the learned potential PET-MAD, 3 runs (76 to 92 atoms): 14 to 20 s each on 8 vCPUs (AMD EPYC).", "r²SCAN+rVV10 relaxation of a capacitor in VASP, with steps from PET-MAD, 3 runs (76 to 92 atoms): 605 to 1,252 s each on 32 vCPUs (AMD EPYC).", "r²SCAN+rVV10 single point of a capacitor in VASP, with Bader charges by critic2 (92 atoms): 451 s on 32 vCPUs (AMD EPYC).", "PBEsol, LDA, RPBE single points of a capacitor in VASP (92 atoms): 309 s on 32 vCPUs (AMD EPYC).", "PBEsol single point of a capacitor in VASP (92 atoms): 428 s on 32 vCPUs (AMD EPYC).", "r²SCAN+rVV10 single point of a capacitor with spin in VASP (92 atoms): 872 s on 32 vCPUs (AMD EPYC).", "TASK single point of a capacitor in VASP (92 atoms): 381 s on 32 vCPUs (AMD EPYC).", "r²SCAN+rVV10 band edges and Berry phase of a crystal that repeats the film's middle in VASP (16 atoms): 117 s on 32 vCPUs (AMD EPYC)."]}